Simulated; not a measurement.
{"material": "amorphous SiO₂/largely crystalline HfO₂ with an oxide layer of 75% Li and 25% W", "family": "dipole layers between amorphous silica and largely crystalline hafnia", "design": {"dopant": "Li", "codopant": "W", "share": 25}, "added_cations_1e14_per_cm2": {"Li": 5.44, "W": 1.81}, "method": "Learned potentials made this structure. NEP89 quenched the two films, and PET-MAD relaxed them, and then, with every mass set to 25 u, melted the middle of the stack at 5000 K, held it at 3200 K for 4.5 ps, cooled it to 1400 K in 9 ps and then to 100 K, and relaxed it. r²SCAN at 500 eV (PAW, Γ point, dipole correction) then relaxed it for up to 12 steps, towards 0.12 eV/Å. Atoms tagged 0 stayed where the potentials put them, and those tagged 2 moved as one body. The undoped stacks' and crystalline oxides' values were calculated beforehand in the DFT code, with the same PAW files. A threshold shift is the vacuum step of a blank, which is the same stack with a layer of HfO₂, less this stack's.", "check_against_measurements": "This method missed its check: for six elements, differences between mean shifts were 0.32 V off, where 0.25 was allowed and predicting no change gives 0.44. That supports a large change's direction, and not its size. The other quantities are unchecked. No measured shift was compared for Li. No measured shift was compared for W.", "limits": "There is no silicon channel, gate metal or fixed charge, and the layer was put at the interface by hand. The potentials have no explicit long-range electrostatics. PET-MAD's energies favour large dipoles more than r²SCAN's do, so it probably exaggerates differences between layers. The slab's free faces can set its gap. The melt's height is fixed by an assumed volume for each oxide, which the added thickness mostly repeats.", "note": "This is one small glass. Its step scatters from glass to glass by 0.6 to 1.2 V, depending on the layer, so only the mean of many is a prediction. A state's shares are as the DFT code divides it among the atoms, and another division would give other shares.", "zero_of_the_shifts": "The blank only adds HfO₂ to HfO₂, which should shift nothing, yet its vacuum step lies 0.26 ± 0.05 V from that of the stack with no layer, for an unknown cause. So the zero of these shifts is unsure by about that much, and those from the blank were mostly more negative than the measured ones.", "threshold_shift_of_all_cells_V": {"mean": -0.741, "standard_error": 0.079, "cells": 127, "mean_from_the_stack_with_no_layer": -0.474}, "r2SCAN": {"vacuum_step_hafnia_less_silica_eV": -1.717, "slab_gap_eV": 3.285, "highest_filled_state_shares": {"O": 0.94, "Si": 0.03, "Hf": 0.0, "Li": 0.02, "W": 0.01}, "lowest_empty_state_shares": {"O": 0.36, "Si": 0.01, "Hf": 0.03, "Li": 0.01, "W": 0.58}, "threshold_shift_V": 0.132, "largest_force_left_eV_per_angstrom": 0.074, "dopants": {"Li": {"effective_coordination_number": 3.49, "oxygen_bond_angstrom": 1.966, "share_of_its_oxygens_on_Si": 0.37, "share_of_its_oxygens_on_Hf": 0.68}, "W": {"effective_coordination_number": 4.65, "oxygen_bond_angstrom": 1.841, "share_of_its_oxygens_on_Si": 0.4, "share_of_its_oxygens_on_Hf": 0.4}}, "Si_O_Si_bridges": 43, "oxygens_on_one_Si": 10, "O_O_bonds": 0}, "structure_from_the_learned_potentials": {"cell_angstrom": [10.5, 10.5, 28.0], "elements": "O O Si O O O O Si O O O Si O O O Si O Si Si O O O O O O O Si O Si Si O O O Si O O Si O Si O Si O O O O Si O O Si O Si O O O O Si O O Si O O Si Si O O Si Si O Si Si O O O Hf O Hf O Hf Hf Hf Hf Hf O O O O O Hf O O O O O O O Hf O Hf O Hf O Hf O O Hf O Hf O Hf O O O Hf O O O O Hf O O O O O Hf O Hf Hf O O O Hf O Hf O O O O Hf O Hf O O O O O Li O O O Li O W Li Li O Li Li O O O W", "tags": "01110110011110011111010011011001010100000110011000001100011110110000110111122212122222121112121122212221112212111122212212121121121111112222212111111111111111111", "positions_angstrom": [[8.967, 6.445, 8.202], [8.529, 0.993, 12.393], [1.138, 3.43, 11.883], [5.033, 6.666, 9.859], [9.405, 0.626, 8.088], [8.602, 6.009, 12.936], [9.143, 4.992, 10.315], [9.169, 3.607, 6.333], [5.308, 5.463, 5.374], [4.924, 4.008, 13.39], [6.478, 9.113, 12.238], [7.73, 8.777, 11.355], [3.797, 8.051, 11.716], [7.286, 8.563, 7.965], [1.901, 3.538, 7.615], [10.125, 0.695, 12.148], [8.053, 10.001, 10.272], [2.03, 4.341, 9.001], [9.446, 10.214, 9.443], [2.82, 9.532, 9.74], [4.008, 9.13, 7.454], [3.623, 4.666, 9.062], [6.119, 5.39, 7.807], [0.86, 5.498, 8.875], [4.512, 0.161, 11.426], [6.372, 1.78, 13.322], [3.455, 10.267, 8.45], [8.052, 3.571, 12.142], [3.358, 9.543, 11.257], [6.698, 5.622, 6.255], [3.082, 10.198, 5.292], [10.438, 0.208, 10.625], [2.336, 0.606, 7.626], [7.385, 2.118, 12.075], [7.866, 4.524, 5.908], [0.385, 2.082, 12.238], [9.377, 0.523, 6.461], [7.292, 7.122, 5.899], [1.704, 3.716, 6.012], [3.676, 7.601, 5.159], [1.979, 0.696, 6.031], [0.038, 10.365, 13.483], [9.808, 7.349, 15.322], [3.804, 6.419, 7.339], [4.608, 0.813, 8.973], [3.883, 3.851, 12.184], [6.568, 1.769, 10.716], [8.884, 2.026, 6.008], [8.414, 7.812, 8.876], [9.402, 3.874, 7.918], [4.685, 5.792, 8.53], [0.396, 0.261, 5.883], [1.579, 3.49, 10.315], [3.595, 5.338, 11.571], [2.661, 4.949, 5.449], [9.754, 5.168, 8.823], [0.123, 4.007, 5.65], [0.122, 4.59, 12.347], [6.126, 2.282, 14.862], [5.617, 6.508, 12.663], [7.759, 7.502, 10.325], [7.172, 8.71, 6.332], [9.066, 4.854, 11.928], [4.271, 2.752, 11.038], [8.358, 9.813, 5.962], [4.127, 9.036, 5.838], [3.829, 6.07, 5.756], [2.122, 2.226, 5.455], [4.585, 6.62, 11.438], [4.99, 1.393, 10.489], [5.762, 9.239, 5.666], [9.782, 8.709, 8.944], [2.073, 4.297, 16.947], [7.809, 2.842, 17.075], [7.426, 4.29, 19.2], [3.932, 9.336, 21.306], [0.431, 5.455, 22.786], [2.18, 1.5, 22.41], [3.546, 8.293, 16.015], [7.428, 4.092, 21.316], [5.608, 5.14, 18.554], [2.181, 6.752, 22.414], [9.171, 5.502, 20.835], [7.433, 7.9, 22.841], [9.168, 0.252, 20.823], [0.43, 7.898, 22.837], [3.978, 9.582, 19.216], [0.43, 4.089, 21.312], [0.479, 9.387, 19.14], [9.625, 2.051, 16.49], [7.415, 9.371, 19.173], [5.683, 8.222, 21.026], [0.047, 6.804, 18.318], [2.179, 5.501, 20.831], [2.228, 6.953, 16.99], [0.467, 8.309, 17.028], [7.428, 2.647, 22.839], [7.43, 9.338, 21.307], [9.177, 2.976, 21.023], [8.883, 5.736, 18.724], [9.18, 8.222, 21.022], [0.429, 9.337, 21.308], [7.425, 0.205, 22.781], [0.606, 4.325, 19.163], [5.561, 5.507, 14.563], [9.237, 4.359, 17.337], [9.176, 1.501, 22.409], [5.679, 2.975, 21.025], [2.14, 0.168, 18.747], [5.682, 5.504, 20.833], [5.321, 8.832, 16.793], [3.982, 6.753, 14.843], [0.532, 2.963, 17.6], [1.856, 1.071, 15.016], [3.932, 0.202, 22.78], [2.182, 2.972, 21.02], [0.431, 2.645, 22.832], [9.161, 0.108, 18.695], [5.678, 0.252, 20.821], [3.931, 7.897, 22.837], [4.842, 5.009, 16.59], [2.181, 8.222, 21.022], [7.066, 6.696, 18.368], [5.682, 6.751, 22.419], [3.7, 9.573, 14.412], [3.936, 3.123, 16.985], [5.678, 1.498, 22.41], [6.81, 3.728, 15.278], [3.746, 4.301, 19.094], [0.422, 0.205, 22.779], [5.633, 8.37, 18.682], [9.491, 9.664, 16.954], [2.205, 5.65, 18.588], [2.552, 1.883, 17.781], [2.181, 9.512, 17.154], [7.855, 1.565, 18.575], [7.427, 5.455, 22.797], [9.179, 6.752, 22.418], [3.927, 2.644, 22.839], [3.93, 4.089, 21.313], [2.177, 0.25, 20.827], [0.326, 1.394, 18.826], [3.93, 5.454, 22.788], [4.337, 6.798, 18.729], [2.2, 10.066, 12.252], [2.505, 5.659, 15.603], [7.867, 9.179, 14.72], [1.414, 8.624, 15.047], [7.131, 6.685, 14.959], [7.132, 10.356, 13.423], [5.688, 2.968, 17.919], [1.896, 10.114, 14.113], [9.272, 0.426, 15.443], [6.815, 9.892, 16.119], [4.591, 2.195, 15.379], [5.107, 8.391, 13.217], [6.114, 1.656, 19.37], [7.064, 1.285, 15.782], [8.938, 8.466, 12.463], [2.451, 3.439, 12.82], [8.505, 7.588, 14.141]]}, "structure_after_r2SCAN": {"cell_angstrom": [10.5, 10.5, 28.0], "elements": "O O Si O O O O Si O O O Si O O O Si O Si Si O O O O O O O Si O Si Si O O O Si O O Si O Si O Si O O O O Si O O Si O Si O O O O Si O O Si O O Si Si O O Si Si O Si Si O O O Hf O Hf O Hf Hf Hf Hf Hf O O O O O Hf O O O O O O O Hf O Hf O Hf O Hf O O Hf O Hf O Hf O O O Hf O O O O Hf O O O O O Hf O Hf Hf O O O Hf O Hf O O O O Hf O Hf O O O O O Li O O O Li O W Li Li O Li Li O O O W", "tags": "01110110011110011111010011011001010100000110011000001100011110110000110111122212122222121112121122212221112212111122212212121121121111112222212111111111111111111", "positions_angstrom": [[8.967, 6.445, 8.202], [8.626, 0.977, 12.313], [1.197, 3.431, 11.872], [5.034, 6.706, 9.815], [9.405, 0.626, 8.088], [8.609, 5.944, 12.929], [9.168, 4.99, 10.312], [9.169, 3.607, 6.333], [5.308, 5.463, 5.374], [5.034, 3.967, 13.289], [6.645, 9.049, 12.344], [7.833, 8.73, 11.369], [3.879, 8.051, 11.731], [7.286, 8.563, 7.965], [1.901, 3.538, 7.615], [10.223, 0.684, 12.096], [8.107, 9.97, 10.289], [2.034, 4.349, 8.991], [9.479, 10.202, 9.428], [2.868, 9.524, 9.757], [4.008, 9.13, 7.454], [3.629, 4.668, 9.06], [6.119, 5.39, 7.807], [0.86, 5.498, 8.875], [4.666, 0.111, 11.392], [6.447, 1.725, 13.182], [3.455, 10.267, 8.45], [8.118, 3.531, 12.087], [3.458, 9.545, 11.256], [6.698, 5.622, 6.255], [3.082, 10.198, 5.292], [10.513, 0.212, 10.567], [2.336, 0.606, 7.626], [7.472, 2.078, 11.963], [7.866, 4.524, 5.908], [0.474, 2.072, 12.225], [9.377, 0.523, 6.461], [7.292, 7.122, 5.899], [1.704, 3.716, 6.012], [3.676, 7.601, 5.159], [1.979, 0.696, 6.031], [0.13, 10.342, 13.416], [9.909, 7.182, 15.263], [3.804, 6.419, 7.339], [4.608, 0.813, 8.973], [3.947, 3.838, 12.126], [6.639, 1.776, 10.603], [8.884, 2.026, 6.008], [8.414, 7.812, 8.876], [9.402, 3.874, 7.918], [4.685, 5.792, 8.53], [0.396, 0.261, 5.883], [1.612, 3.486, 10.302], [3.644, 5.338, 11.546], [2.661, 4.949, 5.449], [9.754, 5.168, 8.823], [0.123, 4.007, 5.65], [0.172, 4.581, 12.337], [6.246, 2.25, 14.709], [5.753, 6.454, 12.525], [7.758, 7.487, 10.316], [7.172, 8.71, 6.332], [9.114, 4.821, 11.913], [4.306, 2.719, 10.996], [8.358, 9.813, 5.962], [4.127, 9.036, 5.838], [3.829, 6.07, 5.756], [2.122, 2.226, 5.455], [4.635, 6.615, 11.393], [5.057, 1.377, 10.454], [5.762, 9.239, 5.666], [9.793, 8.696, 8.929], [2.234, 4.189, 16.69], [7.93, 2.707, 16.969], [7.662, 4.136, 18.888], [4.161, 9.196, 21.022], [0.659, 5.315, 22.502], [2.408, 1.36, 22.126], [3.788, 8.216, 15.891], [7.656, 3.952, 21.032], [5.81, 5.061, 18.289], [2.409, 6.612, 22.13], [9.399, 5.362, 20.551], [7.661, 7.76, 22.557], [9.396, 0.112, 20.539], [0.658, 7.758, 22.553], [4.209, 9.469, 18.934], [0.658, 3.949, 21.028], [0.721, 9.267, 18.864], [9.708, 1.663, 16.598], [7.673, 9.243, 18.902], [5.911, 8.082, 20.742], [0.314, 6.621, 18.152], [2.408, 5.361, 20.547], [2.43, 6.852, 16.778], [0.659, 8.182, 16.866], [7.656, 2.507, 22.555], [7.658, 9.198, 21.023], [9.405, 2.836, 20.739], [9.125, 5.555, 18.423], [9.408, 8.082, 20.739], [0.657, 9.197, 21.024], [7.653, 0.065, 22.497], [0.793, 4.153, 18.894], [5.749, 5.472, 14.402], [9.469, 4.154, 17.038], [9.404, 1.361, 22.125], [5.907, 2.835, 20.741], [2.389, 0.04, 18.495], [5.91, 5.364, 20.549], [5.586, 8.775, 16.56], [4.165, 6.732, 14.652], [0.75, 2.778, 17.368], [1.81, 1.009, 15.051], [4.16, 0.062, 22.496], [2.41, 2.832, 20.736], [0.659, 2.505, 22.548], [9.409, 0.139, 18.375], [5.906, 0.112, 20.537], [4.159, 7.757, 22.553], [4.995, 4.947, 16.366], [2.409, 8.082, 20.738], [7.328, 6.553, 18.105], [5.91, 6.611, 22.135], [3.798, 9.584, 14.371], [4.089, 3.061, 16.775], [5.906, 1.358, 22.126], [6.967, 3.677, 15.117], [3.945, 4.213, 18.829], [0.65, 0.064, 22.495], [5.932, 8.272, 18.421], [9.687, 9.495, 16.762], [2.349, 5.523, 18.318], [2.777, 1.778, 17.588], [2.378, 9.41, 16.891], [7.909, 1.418, 18.46], [7.655, 5.315, 22.513], [9.407, 6.612, 22.135], [4.155, 2.504, 22.555], [4.159, 3.949, 21.03], [2.406, 0.11, 20.543], [0.612, 1.301, 18.699], [4.158, 5.314, 22.504], [4.605, 6.729, 18.445], [2.317, 10.132, 12.237], [2.644, 5.602, 15.318], [8.173, 9.216, 14.644], [1.465, 8.521, 14.841], [7.181, 6.803, 14.886], [7.282, 10.39, 13.432], [5.85, 2.884, 17.696], [1.991, 10.078, 14.093], [9.542, 0.185, 15.213], [7.05, 9.868, 16.006], [4.707, 2.114, 15.188], [5.224, 8.31, 13.201], [6.191, 1.517, 19.13], [7.168, 1.235, 15.622], [9.106, 8.366, 12.374], [2.52, 3.46, 12.798], [8.634, 7.568, 14.081]]}, "run_times": ["melt and quench of 2 cells with the learned potential PET-MAD, 64 runs (161 atoms): 2,930 to 5,419 s each on 4 vCPUs (AMD EPYC, Intel Xeon).", "r²SCAN relaxation, 127 runs (161 atoms): 95 to 744 s each on 16 vCPUs (AMD EPYC, Intel Xeon).", "HSE06 single point, 4 runs (161 atoms): 447 to 603 s each on 16 vCPUs (AMD EPYC, Intel Xeon)."]}